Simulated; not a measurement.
{"formula": "C5H4CuO4", "space_group": "P4_12_12", "property": "band gap and magnetic moments under pressure", "method": {"name": "r²SCAN+rVV10, from cells of slightly less and more volume with the shape and atoms relaxed, at 0 K", "program": "dft", "known_error": "In our tests of r²SCAN on nine mostly stiff crystals without moments, the gap's dE/d ln V was on average 1.0 eV from the measured one and its dE/dP 7 meV per GPa, though a soft crystal's error per GPa can be many times that, and those tests say nothing of a magnet's slopes."}, "notes": ["The remaining notes are on the crystal's structure and ground state.", "r²SCAN binds monovalent Cu in oxides too weakly against divalent Cu and the metal, by about 0.1 eV for each Cu atom in our test against measurement. So it makes Cu₂O unstable against CuO and Cu, though the real one is stable.", "Without a U, the gap in r²SCAN+rVV10 of a compound with moments on an open d shell can be several times too narrow.", "r²SCAN+rVV10 can choose the wrong magnetic order, or give one to a crystal that really has none."], "caution": "Some of these results are doubtful; see the notes after them.", "values": {"gap_slope_with_pressure_meV_per_GPa": -7.8, "gap_slope_with_log_volume_eV": 0.15, "least_direct_gap_slope_with_log_volume_eV": 0.15, "log_moment_slope_with_log_volume": 0.02, "hydrostatic_bulk_modulus_GPa": 18.9}, "structure": {"cell": {"a": 6.601, "c": 11.886}, "sites": [["Cu", "4a", 0.2294, 0.2294, 0], ["H", "8b", 0.039, 0.6273, 0.7532], ["H", "8b", 0.1534, 0.7387, 0.6262], ["C", "4a", 0.8749, 0.8749, 0], ["C", "8b", 0.0365, 0.8713, 0.0866], ["C", "8b", 0.1654, 0.7052, 0.7151], ["O", "8b", 0.0244, 0.8023, 0.4235], ["O", "8b", 0.0148, 0.7529, 0.1688]], "relaxed_in": "r²SCAN+rVV10", "starting_structure": "a measured one from the Crystallography Open Database"}, "ground_state": {"method": "r²SCAN+rVV10", "program": "dft", "energy_above_hull_meV_per_atom": 207, "band_gap_eV": 1.71, "magnetic_order": "antiferromagnetic"}, "notes_on_the_results": {"notes": ["With 2% less and more volume (steps of 0.02 in ln V), and the shape and atoms relaxed, in the same magnetic order, the pressure changes by +0.42 and −0.34 GPa, which is a bulk modulus of 18.9 GPa. Each 1% of volume changes a by 0.42% and c by 0.17%.", "The r²SCAN+rVV10 gap changes by −3 meV when squeezed and by +3 meV when stretched, so dE/d ln V is 0.15 eV and dE/dP is −7.8 meV per GPa.", "The gap stays direct, so the least direct gap has nearly the same slope.", "The integral of the spin density's size, which is 0.08 μB per atom, changes by −0.05% when squeezed and by +0.05% when stretched, so d ln m/d ln V is 0.02.", "A slope of under 1 eV in the volume is within the method's error, so even its sign is unsure.", "The remaining notes are on the crystal's structure and ground state.", "Its volume ends 6% smaller than in the measured structure from which it began."]}, "run_times": {"this_property": ["r²SCAN+rVV10 relaxation in a fixed cell, 6 runs (56 atoms, 72 k-points, spin-polarised): from 76 s (2 steps) to 3.5 min (7 steps) on 16 vCPUs (AMD EPYC), summing to 16 min.", "r²SCAN+rVV10 single point with band energies, 3 runs (56 atoms, 72 k-points, spin-polarised): from 71 s (bands at 35 k-points) to 82 s (bands at 39 k-points) on 16 vCPUs (AMD EPYC), summing to 3.8 min.", "Together these used 5.2 vCPU-hours."]}}